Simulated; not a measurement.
{"material": "amorphous SiO₂/largely crystalline HfO₂ with an oxide layer of 50% Ga and 50% Gd", "family": "dipole layers between amorphous silica and largely crystalline hafnia", "design": {"dopant": "Ga", "codopant": "Gd", "share": 50}, "added_cations_1e14_per_cm2": {"Ga": 3.63, "Gd": 3.63}, "method": "Learned potentials made this structure. NEP89 quenched the two films, and PET-MAD relaxed them, and then, with every mass set to 25 u, melted the middle of the stack at 5000 K, held it at 3200 K for 4.5 ps, cooled it to 1400 K in 9 ps and then to 100 K, and relaxed it. r²SCAN in VASP at 420 eV (PAW, Γ point, dipole correction) then relaxed it for up to 12 steps, towards 0.12 eV/Å. Atoms tagged 0 stayed where the potentials put them, and those tagged 2 moved as one body. A threshold shift is the vacuum step of a blank, which is the same stack with a layer of HfO₂, less this stack's. The learned potential is poor for open 4f shells, so it melted Y in place of Gd, and only the DFT relaxation tells the two apart. There Gd is trivalent, with its 4f electrons held in the core, so their levels are left out of the gap. Our DFT code has no PAW file of Eu, Gd or Yb with 4f in the core, so VASP calculated these cells. The undoped ones are our DFT code's.", "check_against_measurements": "This method missed its check: for six elements, differences between mean shifts were 0.32 V off, where 0.25 was allowed and predicting no change gives 0.44. That supports a large change's direction, and not its size. The other quantities are unchecked. No measured shift was compared for Ga. Measured with Gd alone, in other stacks: about −0.35 V from a cap of unknown dose, though +0.11 V without the gate's silicon overlayer (Caraveo-Frescas et al., Applied Physics Letters, 2012).", "limits": "There is no silicon channel, gate metal or fixed charge, and the layer was put at the interface by hand. The potentials have no explicit long-range electrostatics. PET-MAD's energies favour large dipoles more than r²SCAN's do, so it probably exaggerates differences between layers. The slab's free faces can set its gap. The melt's height is fixed by an assumed volume for each oxide, which the added thickness mostly repeats.", "note": "This is one small glass. Its step scatters from glass to glass by 0.6 to 1.2 V, depending on the layer, so only the mean of many is a prediction. A state's shares are of its weight inside VASP's PAW spheres, and another division would give other shares.", "zero_of_the_shifts": "The blank only adds HfO₂ to HfO₂, which should shift nothing, yet its vacuum step lies 0.26 ± 0.05 V from that of the stack with no layer, for an unknown cause. So the zero of these shifts is unsure by about that much, and those from the blank were mostly more negative than the measured ones. This layer's mean shift is negative from the blank and positive from the stack with no layer, so the calculation doesn't show which way it moves a threshold.", "threshold_shift_of_all_cells_V": {"mean": -0.247, "standard_error": 0.072, "cells": 127, "mean_from_the_stack_with_no_layer": 0.017}, "r2SCAN": {"vacuum_step_hafnia_less_silica_eV": 0.716, "slab_gap_eV": 4.131, "highest_filled_state_shares": {"Si": 0.0, "O": 0.92, "Hf": 0.08, "Gd": 0.0, "Ga": 0.0}, "lowest_empty_state_shares": {"Si": 0.05, "O": 0.37, "Hf": 0.14, "Gd": 0.2, "Ga": 0.24}, "threshold_shift_V": -1.112, "largest_force_left_eV_per_angstrom": 0.119, "dopants": {"Ga": {"effective_coordination_number": 3.91, "oxygen_bond_angstrom": 1.857, "share_of_its_oxygens_on_Si": 0.38, "share_of_its_oxygens_on_Hf": 0.54}, "Gd": {"effective_coordination_number": 5.36, "oxygen_bond_angstrom": 2.284, "share_of_its_oxygens_on_Si": 0.5, "share_of_its_oxygens_on_Hf": 0.64}}, "Si_O_Si_bridges": 41, "oxygens_on_one_Si": 14, "O_O_bonds": 0}, "structure_from_the_learned_potentials": {"cell_angstrom": [10.5, 10.5, 30.0], "elements": "Si O O Si Si Si Si O O Si Si O Si O O O O O O Si O O Si O O O O Si O Si O Si O O O O O O Si O O O Si O Si O Si Si O Si O Si Si O O Si O O O O O O O Si O Si O O O O O O O O O O Hf O O O O O O Hf Hf O Hf Hf Hf Hf O Hf O O Hf Hf Hf O O O O O O Hf Hf O O O O O O O Hf O O Hf O O O O O Hf O Hf O O O O O O O Hf O Hf O Hf Hf O O O Hf O Hf Hf O O O O Gd O Gd O Ga O Gd O Gd O Ga O Ga O Ga O", "tags": "11100111110010101000110110011010100010101011100001110010100110110111010111121121121111111211121121112122112111212211122121112212122112112111221111111111111111111111", "positions_angstrom": [[7.42, 2.965, 12.347], [4.109, 4.119, 11.0], [10.271, 1.166, 14.377], [3.596, 3.694, 6.77], [5.059, 10.08, 8.59], [9.331, 5.037, 12.682], [2.934, 2.9, 14.098], [6.763, 7.962, 15.96], [8.339, 9.177, 18.195], [1.836, 7.221, 11.952], [6.963, 6.134, 8.357], [6.933, 4.547, 8.648], [9.94, 9.13, 10.956], [4.485, 0.013, 5.379], [5.515, 5.753, 12.484], [4.47, 0.942, 7.893], [8.395, 10.198, 15.186], [0.477, 1.61, 8.036], [4.698, 9.013, 7.442], [1.615, 8.083, 7.228], [3.691, 4.29, 13.678], [10.256, 5.828, 9.48], [4.222, 6.594, 6.722], [10.462, 4.451, 11.675], [7.753, 3.555, 10.891], [10.227, 4.294, 7.379], [6.672, 10.283, 8.756], [3.779, 9.445, 11.468], [3.001, 1.953, 12.801], [5.058, 1.201, 6.376], [9.793, 5.524, 14.139], [3.952, 9.093, 5.978], [10.102, 10.345, 9.877], [4.401, 7.62, 5.442], [2.312, 8.982, 6.019], [0.42, 6.954, 7.156], [1.526, 6.887, 13.486], [8.428, 6.353, 7.654], [4.165, 3.074, 9.769], [5.656, 6.439, 7.465], [0.72, 8.202, 11.257], [4.059, 3.789, 8.317], [2.242, 1.436, 11.458], [3.073, 1.932, 10.152], [7.083, 3.199, 9.468], [4.502, 2.638, 5.926], [7.608, 0.792, 7.857], [0.862, 3.185, 7.854], [8.03, 2.126, 8.728], [7.61, 7.27, 11.159], [9.409, 9.869, 12.312], [0.8, 4.934, 10.346], [9.959, 5.845, 7.895], [2.048, 3.235, 6.753], [8.714, 8.226, 10.463], [10.395, 0.1, 8.29], [6.774, 6.826, 9.832], [1.39, 3.783, 9.28], [3.802, 5.15, 6.121], [4.505, 9.644, 10.035], [4.76, 9.944, 12.695], [8.996, 0.065, 7.428], [3.79, 2.287, 15.339], [4.805, 4.361, 12.44], [0.916, 9.347, 8.029], [10.03, 10.274, 15.248], [5.678, 2.46, 9.793], [3.312, 7.936, 11.787], [6.688, 1.162, 6.541], [1.929, 5.904, 10.968], [2.917, 7.122, 7.637], [8.391, 6.062, 11.91], [3.012, 2.887, 17.756], [4.198, 2.8, 20.333], [1.062, 0.712, 20.236], [6.908, 0.39, 24.621], [7.356, 6.169, 16.811], [0.023, 8.878, 14.671], [8.838, 6.166, 22.981], [1.528, 3.72, 20.056], [1.504, 3.021, 14.816], [10.102, 4.126, 22.239], [0.532, 5.136, 16.41], [1.314, 4.417, 18.127], [2.456, 9.502, 19.488], [8.175, 4.18, 17.007], [4.456, 1.569, 18.742], [6.312, 5.953, 19.922], [0.291, 2.501, 21.173], [5.436, 5.966, 23.49], [2.883, 0.377, 17.96], [5.79, 2.463, 21.621], [6.078, 5.383, 15.403], [3.748, 9.557, 23.449], [6.97, 10.071, 19.841], [0.027, 6.072, 21.616], [7.774, 7.744, 22.274], [5.712, 10.269, 18.172], [4.228, 5.728, 20.161], [0.45, 2.629, 17.345], [6.82, 4.967, 24.464], [0.438, 9.076, 19.246], [0.54, 7.667, 22.745], [5.668, 10.008, 23.43], [7.027, 9.842, 16.679], [9.229, 7.018, 16.609], [7.582, 2.832, 22.531], [6.553, 6.093, 21.876], [8.872, 10.408, 20.295], [2.941, 8.108, 20.807], [2.16, 2.629, 22.365], [2.945, 5.422, 17.531], [2.912, 0.701, 22.193], [6.234, 8.037, 23.601], [6.603, 8.267, 20.596], [9.724, 7.496, 18.554], [6.373, 1.6, 19.781], [6.553, 0.422, 21.813], [4.794, 4.253, 22.467], [6.844, 4.075, 20.045], [3.682, 6.698, 23.992], [3.101, 4.246, 21.349], [2.631, 10.344, 15.41], [9.869, 0.55, 18.642], [8.717, 9.423, 22.892], [10.061, 0.958, 22.336], [1.311, 7.742, 16.792], [9.073, 2.553, 24.57], [9.351, 7.667, 20.792], [2.009, 5.792, 21.958], [4.628, 1.444, 23.017], [2.04, 1.579, 16.512], [0.304, 5.933, 19.343], [8.35, 1.082, 23.451], [3.512, 8.333, 18.136], [10.318, 9.516, 21.6], [8.474, 4.209, 23.666], [9.424, 2.422, 19.593], [3.803, 0.225, 20.454], [5.556, 6.033, 17.939], [2.632, 7.825, 22.748], [1.627, 9.756, 22.497], [7.604, 2.921, 18.523], [0.368, 6.971, 15.217], [2.426, 10.332, 11.487], [8.156, 1.14, 17.651], [5.872, 10.463, 15.044], [3.974, 8.207, 15.041], [5.594, 7.067, 14.134], [0.688, 1.818, 11.541], [4.556, 4.183, 16.516], [5.876, 3.117, 12.753], [3.815, 6.598, 18.594], [5.712, 2.773, 17.627], [9.878, 3.592, 15.526], [8.491, 3.733, 13.307], [7.178, 10.07, 13.254], [0.206, 0.142, 16.711], [4.186, 10.038, 14.496], [6.884, 8.09, 12.384], [2.792, 8.676, 16.397], [7.976, 1.449, 12.448], [9.909, 1.117, 12.575], [7.952, 6.436, 18.799]]}, "structure_after_r2SCAN": {"cell_angstrom": [10.5, 10.5, 30.0], "elements": "Si O O Si Si Si Si O O Si Si O Si O O O O O O Si O O Si O O O O Si O Si O Si O O O O O O Si O O O Si O Si O Si Si O Si O Si Si O O Si O O O O O O O Si O Si O O O O O O O O O O Hf O O O O O O Hf Hf O Hf Hf Hf Hf O Hf O O Hf Hf Hf O O O O O O Hf Hf O O O O O O O Hf O O Hf O O O O O Hf O Hf O O O O O O O Hf O Hf O Hf Hf O O O Hf O Hf Hf O O O O Gd O Gd O Ga O Gd O Gd O Ga O Ga O Ga O", "tags": "11100111110010101000110110011010100010101011100001110010100110110111010111121121121111111211121121112122112111212211122121112212122112112111221111111111111111111111", "positions_angstrom": [[7.584, 3.051, 12.325], [4.2, 4.154, 10.962], [10.548, 1.341, 14.234], [3.596, 3.694, 6.77], [5.059, 10.08, 8.59], [9.437, 5.173, 12.659], [3.148, 3.067, 13.991], [7.006, 8.21, 15.672], [8.571, 9.355, 18.024], [1.962, 7.253, 11.862], [6.963, 6.134, 8.357], [6.933, 4.547, 8.648], [10.036, 9.149, 10.932], [4.485, 0.013, 5.379], [5.709, 5.858, 12.283], [4.47, 0.942, 7.893], [8.721, 10.379, 15.11], [0.477, 1.61, 8.036], [4.698, 9.013, 7.442], [1.615, 8.083, 7.228], [3.924, 4.467, 13.614], [10.282, 5.836, 9.472], [4.222, 6.594, 6.722], [10.605, 4.567, 11.705], [7.873, 3.607, 10.845], [10.227, 4.294, 7.379], [6.672, 10.283, 8.756], [3.867, 9.517, 11.505], [3.096, 2.168, 12.673], [5.058, 1.201, 6.376], [9.843, 5.745, 14.096], [3.952, 9.093, 5.978], [10.152, 10.388, 9.877], [4.401, 7.62, 5.442], [2.312, 8.982, 6.019], [0.42, 6.954, 7.156], [1.66, 6.872, 13.381], [8.428, 6.353, 7.654], [4.23, 3.085, 9.756], [5.656, 6.439, 7.465], [0.84, 8.245, 11.192], [4.059, 3.789, 8.317], [2.326, 1.509, 11.411], [3.143, 1.936, 10.081], [7.128, 3.216, 9.476], [4.502, 2.638, 5.926], [7.608, 0.792, 7.857], [0.862, 3.185, 7.854], [8.03, 2.126, 8.728], [7.688, 7.319, 11.087], [9.55, 9.902, 12.292], [0.874, 4.98, 10.318], [9.959, 5.845, 7.895], [2.048, 3.235, 6.753], [8.825, 8.25, 10.398], [10.395, 0.1, 8.29], [6.816, 6.889, 9.787], [1.39, 3.783, 9.28], [3.802, 5.15, 6.121], [4.499, 9.677, 10.027], [4.91, 10.022, 12.668], [8.996, 0.065, 7.428], [4.06, 2.383, 15.151], [4.994, 4.474, 12.334], [0.916, 9.347, 8.029], [10.362, 10.463, 15.138], [5.734, 2.462, 9.804], [3.432, 7.989, 11.781], [6.688, 1.162, 6.541], [2.047, 5.971, 10.829], [2.917, 7.122, 7.637], [8.48, 6.115, 11.82], [3.346, 3.159, 17.569], [4.574, 3.118, 20.139], [1.469, 1.13, 19.984], [7.321, 0.746, 24.383], [7.654, 6.434, 16.6], [0.406, 9.072, 14.576], [9.251, 6.522, 22.743], [1.938, 4.085, 19.855], [1.772, 3.232, 14.785], [10.515, 4.482, 22.002], [0.777, 5.335, 16.247], [1.655, 4.705, 17.958], [2.846, 9.812, 19.318], [8.454, 4.459, 16.835], [4.829, 1.876, 18.569], [6.699, 6.296, 19.704], [0.711, 2.873, 20.992], [5.848, 6.322, 23.253], [3.279, 0.653, 17.798], [6.194, 2.836, 21.406], [6.389, 5.607, 15.195], [4.161, 9.914, 23.211], [7.389, 10.415, 19.634], [0.43, 6.427, 21.398], [8.187, 8.1, 22.037], [6.073, 10.582, 18.019], [4.616, 6.014, 19.929], [0.777, 2.835, 17.284], [7.233, 5.324, 24.227], [0.842, 9.399, 19.121], [0.953, 8.023, 22.507], [6.081, 10.365, 23.193], [7.339, 10.019, 16.557], [9.459, 7.315, 16.381], [7.995, 3.189, 22.293], [6.971, 6.449, 21.637], [9.297, 10.757, 20.042], [3.439, 8.437, 20.6], [2.573, 2.985, 22.128], [3.253, 5.714, 17.298], [3.325, 1.057, 21.955], [6.646, 8.393, 23.363], [7.012, 8.626, 20.392], [10.105, 7.825, 18.329], [6.742, 1.937, 19.574], [6.966, 0.778, 21.576], [5.207, 4.609, 22.23], [7.173, 4.408, 19.848], [4.094, 7.054, 23.755], [3.509, 4.594, 21.149], [2.795, 10.559, 15.31], [10.323, 1.031, 18.486], [9.129, 9.78, 22.654], [10.473, 1.314, 22.098], [1.385, 7.949, 16.786], [9.486, 2.909, 24.332], [9.744, 8.0, 20.563], [2.422, 6.148, 21.72], [5.041, 1.8, 22.779], [2.36, 1.804, 16.407], [0.65, 6.24, 19.122], [8.763, 1.438, 23.214], [3.742, 8.598, 17.925], [10.72, 9.864, 21.376], [8.887, 4.565, 23.428], [9.787, 2.841, 19.447], [4.196, 0.55, 20.242], [5.898, 6.398, 17.723], [3.044, 8.181, 22.511], [2.039, 10.112, 22.259], [7.937, 3.222, 18.377], [0.561, 7.112, 15.123], [2.52, 10.413, 11.583], [8.549, 1.449, 17.532], [6.102, 10.687, 14.988], [4.076, 8.395, 14.951], [5.67, 7.236, 13.965], [0.777, 1.896, 11.402], [4.851, 4.392, 16.276], [6.035, 3.222, 12.71], [4.153, 6.877, 18.376], [6.06, 3.06, 17.425], [10.081, 3.72, 15.436], [8.642, 3.841, 13.275], [7.37, 10.128, 13.242], [0.526, 0.39, 16.587], [4.401, 10.261, 14.493], [6.993, 8.19, 12.272], [2.865, 8.88, 16.27], [8.137, 1.535, 12.397], [10.048, 1.181, 12.481], [8.322, 6.695, 18.574]]}, "run_times": ["melt and quench of 2 cells with the learned potential PET-MAD, 64 runs (164 atoms): 2,057 to 6,006 s each on 4 vCPUs (AMD EPYC, Intel Xeon).", "r²SCAN relaxation in VASP, 128 runs (164 atoms): 803 to 10,857 s each on 16 vCPUs (AMD EPYC, Intel Xeon).", "HSE06 single point in VASP, 4 runs (164 atoms): 1,574 to 2,315 s each on 16 vCPUs (AMD EPYC, Intel Xeon)."]}